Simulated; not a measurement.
{"formula": "Ni5Pt7", "space_group": "C2", "property": "orbital make-up of the electronic states", "method": {"name": "r²SCAN, with Löwdin's projections of the states", "program": "our DFT code", "known_error": "In our tests on 61 crystals, our DFT code and VASP agreed within 0.05 eV on a centre and 1 point on a share nine times in ten, but another choice of orbitals often changes a share by 10 to 60% of itself, and typically moves a centre by 0.1 eV, or by 0.3 for an early metal's d and 0.7 for a metal's p."}, "notes": ["Our DFT code projects the states on free atoms' orbitals, made orthogonal by Löwdin's method, and our own script averages over energy, so counts and shares are approximate.", "A shell's centre is the mean energy of the middle 80% of its filled states, over all its element's atoms, and its marks are the means around their 10% and 90% points. Its count includes its share of the bonds, so a formally empty shell has one too.", "Energies are from the Fermi level, and states are counted down to −12 eV. A shell may have gaps between its marks, so its centre is a mean and needn't be a level. Weight in a distant band can pull a mark far out, and the centre too.", "Densities of states are of both spins, and are converged to about 5%, except beside narrow peaks and in dips. Those at the Fermi level are averaged over about 0.1 eV, so beside a steep edge they take in its tail.", "The rest of the states lies in shells that aren't named, such as most elements' outer s, or in no orbital, as between the atoms. Most metals' empty p shells aren't projected on, so their neighbours' counts and shares take in part of that weight.", "These states are calculated without spin–orbit coupling, which would split Pt 5d.", "The remaining notes are on the crystal's structure and ground state.", "r²SCAN can give a metal moments that are too large, or that the real one lacks, and can choose the wrong order."], "structure": {"cell": {"a": 13.147, "b": 5.341, "c": 4.657, "beta": 90.52}, "sites": [["Ni", "2a", 0, 0, 0], ["Ni", "4c", 0.1665, 0.0069, 0.3335], ["Ni", "4c", 0.1684, 0.2541, 0.8335], ["Pt", "2a", 0, 0.4901, 0], ["Pt", "2b", 0, 0.241, 0.5], ["Pt", "2b", 0, 0.7555, 0.5], ["Pt", "4c", 0.1687, 0.7634, 0.847], ["Pt", "4c", 0.1712, 0.5027, 0.3423]], "relaxed_in": "r²SCAN", "starting_structure": "a calculated one from the Alexandria database"}, "values": {"filled_shells": {"Ni 3d": {"electrons_per_atom": 8.7, "centre_eV": -2.16, "lower_mark_eV": -4.3, "upper_mark_eV": -0.7}, "Pt 5d": {"electrons_per_atom": 9.0, "centre_eV": -3.71, "lower_mark_eV": -6.2, "upper_mark_eV": -0.9}}, "states_at_the_fermi_level_per_eV_per_atom": 1.06, "mean_states_per_eV_per_atom_in_ranges_from_the_fermi_level": {"−1.5 to 0 eV": 1.45, "−0.3 to 0 eV": 0.95, "0 to 0.3 eV": 1.07, "0 to 1.5 eV": 0.63}, "shares_at_the_fermi_level_percent": {"Ni 3d": 49, "Pt 5d": 43, "the rest": 8}, "states_at_the_fermi_level_per_eV_per_atom_of_its_element": {"Ni 3d": 1.25, "Pt 5d": 0.78}}, "ground_state": {"method": "r²SCAN", "program": "our DFT code", "energy_above_hull_meV_per_atom": 48, "magnetic_order": "ferromagnetic"}, "notes_on_the_results": {"notes": ["Within 1.5 eV of the Fermi level the density of states, per eV and atom and averaged over about 0.1 eV, is highest (2.02) at −1.45 eV. Within 1.5 eV of the Fermi level it is lowest (0.28) at +1.30 eV."]}, "run_times": {"this_property": ["Our DFT code, r²SCAN single point with density of states (12 atoms, 392 k-points, 2,366-point k-mesh for the density of states, spin-polarised): 6.8 min on 16 vCPUs (AMD EPYC)."]}}